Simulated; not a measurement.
{"formula": "C18H24N2O10S2", "space_group": "P-1", "property": "spin–orbit splittings at the band edges", "method": {"name": "r²SCAN with spin–orbit coupling", "program": "dft", "known_error": "In our tests on 11 semiconductors with no atom heavier than tellurium, r²SCAN's split-off energies were typically 5% under the measured ones (in Carrier and Wei, arXiv:cond-mat/0403409), while its gaps are usually too narrow, and its spin splittings have had only one test against measurement (Sakano et al., arXiv:1205.3005)."}, "notes": ["The bands, and so the gap, were made self-consistent with spin–orbit coupling, with no atom moved.", "The crystal has an inversion, which with time reversal keeps every level twofold, so no band's spins are split.", "Coordinates of k are in the reciprocal axes of the conventional cell.", "The remaining notes are on the crystal's structure and ground state.", "In a crystal of molecules, the gap in r²SCAN+rVV10 was typically 35 to 45% narrower than by G₀W₀ in our tests."], "structure": {"cell": {"a": 5.249, "b": 7.178, "c": 13.35, "alpha": 98.76, "beta": 90.47, "gamma": 97.82}, "sites": [["C", "2i", 0.0141, 0.4313, 0.2654], ["C", "2i", 0.0475, 0.5361, 0.5526], ["C", "2i", 0.0934, 0.1481, 0.8223], ["C", "2i", 0.1026, 0.4993, 0.3641], ["C", "2i", 0.1424, 0.0934, 0.633], ["C", "2i", 0.2319, 0.6697, 0.7519], ["C", "2i", 0.2714, 0.1673, 0.7345], ["C", "2i", 0.291, 0.6438, 0.5725], ["C", "2i", 0.3839, 0.709, 0.6708], ["H", "2i", 0, 0.0025, 0.8206], ["H", "2i", 0.0572, 0.7613, 0.1775], ["H", "2i", 0.1234, 0.2058, 0.9801], ["H", "2i", 0.1361, 0.4544, 0.202], ["H", "2i", 0.2095, 0.0563, 0.4901], ["H", "2i", 0.2926, 0.5805, 0.3755], ["H", "2i", 0.3411, 0.3429, 0.9235], ["H", "2i", 0.374, 0.1123, 0.9249], ["H", "2i", 0.3526, 0.3162, 0.7346], ["H", "2i", 0.4355, 0.0901, 0.7408], ["H", "2i", 0.4126, 0.6783, 0.5111], ["H", "2i", 0.4259, 0.21, 0.3157], ["O", "2i", 0.085, 0.9769, 0.3784], ["O", "2i", 0.1485, 0.7547, 0.9438], ["O", "2i", 0.2988, 0.111, 0.5576], ["O", "2i", 0.4931, 0.5677, 0.8932], ["O", "2i", 0.4543, 0.0959, 0.121], ["N", "2i", 0.2436, 0.2063, 0.9195], ["S", "2i", 0.3633, 0.7299, 0.8769]], "relaxed_in": "r²SCAN+rVV10", "starting_structure": "a measured one from the Crystallography Open Database"}, "values": {"r²SCAN_gap_without_the_coupling_eV": 3.28, "r²SCAN_gap_with_the_coupling_eV": 3.28, "valence_top_at": "zone-boundary point k = (0.5, 0, 0)", "conduction_bottom_at": "zone-boundary point k = (0.5, 0, 0)", "valence_spin_splitting_meV": 0, "valence_spin_splitting_coefficient_α_eV_Å": 0, "conduction_spin_splitting_meV": 0, "conduction_spin_splitting_coefficient_α_eV_Å": 0}, "ground_state": {"method": "r²SCAN+rVV10", "program": "dft", "energy_above_hull_meV_per_atom": 150, "magnetic_order": "none"}, "notes_on_the_results": {"notes": ["Without the coupling, neither edge is a threefold level that lies clear of the other bands, so no split-off energy is given.", "The remaining notes are on the crystal's structure and ground state.", "Its volume ends 6% smaller than in the measured structure from which it began. The calculation leaves out thermal and zero-point expansion."]}, "run_times": {"this_property": ["r²SCAN single point, 2 runs (56 atoms): 9 s (24 k-points) and 11 s (80 k-points) on 16 vCPUs.", "r²SCAN single point with band energies, 3 runs (56 atoms, 24 k-points): from 8 s (bands at 30 k-points) to 17 s (bands at 111 k-points) on 16 vCPUs (AMD EPYC), summing to 36 s.", "r²SCAN+SOC single point with band energies (56 atoms, 24 k-points, with a search for the band edges over many further k-points): 19 s on 16 vCPUs (AMD EPYC).", "Together these used 20 vCPU-minutes."]}}